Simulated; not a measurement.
{"formula": "YCuP2", "space_group": "P4/nmm", "property": "shifts of the vibrations at Γ with pressure", "method": {"name": "harmonic modes at Γ, from force constants by perturbation theory in r²SCAN, in cells with 2% less and more volume, with the shape and atoms relaxed", "program": "The DFT code, with our own scripts for the modes and their slopes", "known_error": "In our only test on a metal, Sb, the slope was nearly twice the measured one, while in 14 insulators without moments, half of 62 measured slopes, all under 10 cm⁻¹ per GPa, were met within 0.4."}, "notes": ["A Grüneisen parameter is −d ln ν/d ln V, and a slope is that times the frequency over the bulk modulus, both at zero pressure and 0 K.", "A line whose frequency is imaginary or zero is given no shift.", "In our tests, two codes' Grüneisen parameters differed by up to 0.15 for lines above 170 cm⁻¹, and mostly by up to 0.4 for those from 90 to 150, and none under 90 was compared. For a line near 90 cm⁻¹ that pressure softens fast, they were −5.9 and −4.4.", "A negative frequency is an imaginary one.", "The k-points can move a metal's low modes far: in our tests a denser mesh raised one by half in one metal, and made a large imaginary one real in another.", "The remaining notes are on the crystal's structure and ground state.", "A real form can lie above another if it is made at high pressure or temperature. DFT can also misrank two forms, as r²SCAN puts rutile above anatase, and hcp Co above bcc."], "caution": "Some of these results are doubtful; see the notes after them.", "values": {"highest_mode_slope_cm-1_per_GPa": null, "highest_mode_gruneisen_parameter": null, "least_gruneisen_parameter_of_modes_from_50_cm-1": null, "modes": [{"frequency_cm-1": -170, "symmetry": "Eg", "allowed_in": "Raman", "gruneisen_parameter": null, "slope_cm-1_per_GPa": null, "kinetic_energy_and_motion": "P 97%"}, {"frequency_cm-1": 114, "symmetry": "Eu", "allowed_in": "infrared", "gruneisen_parameter": null, "slope_cm-1_per_GPa": null, "kinetic_energy_and_motion": "Cu 55%, P 32%"}, {"frequency_cm-1": 115, "symmetry": "Eg", "allowed_in": "Raman", "gruneisen_parameter": null, "slope_cm-1_per_GPa": null, "kinetic_energy_and_motion": "Y 81%"}, {"frequency_cm-1": 138, "symmetry": "B1g", "allowed_in": "Raman", "gruneisen_parameter": null, "slope_cm-1_per_GPa": null, "kinetic_energy_and_motion": "Cu 100%; stretches Cu–P"}, {"frequency_cm-1": 155, "symmetry": "A2u", "allowed_in": "infrared", "gruneisen_parameter": null, "slope_cm-1_per_GPa": null, "kinetic_energy_and_motion": "Cu 52%, Y 30%, P 18%"}, {"frequency_cm-1": 162, "symmetry": "Eu", "allowed_in": "infrared", "gruneisen_parameter": null, "slope_cm-1_per_GPa": null, "kinetic_energy_and_motion": "P 57%, Y 36%"}, {"frequency_cm-1": 172, "symmetry": "Eg", "allowed_in": "Raman", "gruneisen_parameter": null, "slope_cm-1_per_GPa": null, "kinetic_energy_and_motion": "Cu 87%"}, {"frequency_cm-1": 173, "symmetry": "A1g", "allowed_in": "Raman", "gruneisen_parameter": null, "slope_cm-1_per_GPa": null, "kinetic_energy_and_motion": "Y 99%"}, {"frequency_cm-1": 253, "symmetry": "A2u", "allowed_in": "infrared", "gruneisen_parameter": null, "slope_cm-1_per_GPa": null, "kinetic_energy_and_motion": "P 71%, Y 19%; stretches Cu–P"}, {"frequency_cm-1": 272, "symmetry": "Eu", "allowed_in": "infrared", "gruneisen_parameter": null, "slope_cm-1_per_GPa": null, "kinetic_energy_and_motion": "P 83%; stretches Cu–P"}, {"frequency_cm-1": 285, "symmetry": "A2u", "allowed_in": "infrared", "gruneisen_parameter": null, "slope_cm-1_per_GPa": null, "kinetic_energy_and_motion": "P 82%; stretches Cu–P"}, {"frequency_cm-1": 299, "symmetry": "B1g", "allowed_in": "Raman", "gruneisen_parameter": null, "slope_cm-1_per_GPa": null, "kinetic_energy_and_motion": "P 100%"}, {"frequency_cm-1": 300, "symmetry": "A1g", "allowed_in": "Raman", "gruneisen_parameter": null, "slope_cm-1_per_GPa": null, "kinetic_energy_and_motion": "P 99%; stretches Cu–P"}, {"frequency_cm-1": 314, "symmetry": "Eg", "allowed_in": "Raman", "gruneisen_parameter": null, "slope_cm-1_per_GPa": null, "kinetic_energy_and_motion": "P 85%; stretches Cu–P"}], "bulk_modulus_GPa": 111, "percent_change_of_axes_for_1_percent_of_volume": {"a": 0.32, "c": 0.36}}, "structure": {"origin_choice": 2, "cell": {"a": 3.716, "c": 9.772}, "sites": [["Y", "2c", 0.25, 0.25, 0.2688], ["Cu", "2a", 0.75, 0.25, 0], ["P", "2b", 0.75, 0.25, 0.5], ["P", "2c", 0.25, 0.25, 0.8478]], "relaxed_in": "r²SCAN", "starting_structure": "a measured one from the Crystallography Open Database"}, "ground_state": {"method": "r²SCAN", "program": "dft", "energy_above_hull_meV_per_atom": 29, "magnetic_order": "none"}, "notes_on_the_results": {"notes": ["In frozen waves, with the same functional and other k-points, the mode nearest to the one at 170i cm⁻¹ lies at 191i, so that frequency is doubtful.", "If it's really a metal, free electrons largely hide the infrared lines.", "An imaginary frequency means that in r²SCAN the crystal would distort along that vibration. Moving the atoms along the vibration at 170i cm⁻¹ would lower the space group to C2/m or P2_1/m, or further, depending on how its components are combined.", "No shift counts as a value, since the structure is unstable as calculated.", "Its harmonic spectrum, by frozen waves, has a mode of 195i cm⁻¹ at Z, so the crystal may distort at 0 K, and all of this is for the undistorted structure.", "The remaining notes are on the crystal's structure and ground state.", "The crystal's relaxation began in space group Cmme with 8 atoms in the primitive cell, and ended within 0.03 Å of the higher symmetry of space group P4/nmm.", "Another structure of this formula, one built by analogy in space group Pnma, lies 18 meV per atom below the crystal."]}, "run_times": {"this_property": ["r²SCAN relaxation in a fixed cell, 5 runs (8 atoms, 845 k-points): from 7 s (1 step) to 14 s (4 steps) on 16 vCPUs (AMD EPYC), summing to 53 s.", "r²SCAN DFPT Γ-point phonons with their ground state, 3 runs (8 atoms, 845 k-points): 6.6 to 8.7 min each on 16 vCPUs (AMD EPYC), summing to 22 min.", "Together these used 6.2 vCPU-hours."]}}